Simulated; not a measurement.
{"formula": "HfCo6Zn6", "space_group": "Immm", "property": "orbital make-up of the electronic states", "method": {"name": "r²SCAN, with Löwdin's projections of the states", "program": "our DFT code", "known_error": "In our tests on 61 crystals, our DFT code and VASP agreed within 0.05 eV on a centre and 1 point on a share nine times in ten, but another choice of orbitals often changes a share by 10 to 60% of itself, and typically moves a centre by 0.1 eV, or by 0.3 for an early metal's d and 0.7 for a metal's p."}, "notes": ["Our DFT code projects the states on free atoms' orbitals, made orthogonal by Löwdin's method, and our own script averages over energy, so counts and shares are approximate.", "A shell's centre is the mean energy of the middle 80% of its filled states, over all its element's atoms, and its marks are the means around their 10% and 90% points. Its count includes its share of the bonds, so a formally empty shell has one too.", "In our tests against measurement (in arXiv:1505.05245 and arXiv:2007.11150), r²SCAN put the d states of Zn and Cd 1.6 to 3.2 eV too high.", "Energies are from the Fermi level, and states are counted down to −12 eV, or −17 for Hf 5d and Zn 3d. A shell may have gaps between its marks, so its centre is a mean and needn't be a level. Weight in a distant band can pull a mark far out, and the centre too.", "Densities of states are of both spins, and are converged to about 5%, except beside narrow peaks and in dips. Those at the Fermi level are averaged over about 0.1 eV, so beside a steep edge they take in its tail.", "The rest of the states lies in shells that aren't named, such as most elements' outer s, or in no orbital, as between the atoms. Most metals' empty p shells aren't projected on, so their neighbours' counts and shares take in part of that weight.", "These states are calculated without spin–orbit coupling, which would split Hf 5d.", "The remaining notes are on the crystal's structure and ground state.", "r²SCAN puts the magnetic metals Cr, Fe and Co too low in energy beside many of their compounds, so one that has been made can seem unstable, most of all where that element is among its competing phases.", "r²SCAN can give a metal moments that are too large, or that the real one lacks, and can choose the wrong order."], "structure": {"cell": {"a": 4.805, "b": 8.423, "c": 8.372}, "sites": [["Hf", "2a", 0, 0, 0], ["Co", "4h", 0, 0.2673, 0.5], ["Co", "8k", 0.25, 0.25, 0.25], ["Zn", "4g", 0, 0.3356, 0], ["Zn", "4i", 0, 0, 0.3472], ["Zn", "4j", 0.5, 0, 0.1937]], "relaxed_in": "r²SCAN", "starting_structure": "a calculated one from the Alexandria database"}, "values": {"filled_shells": {"Hf 5d": {"electrons_per_atom": 3.5, "centre_eV": -2.58, "lower_mark_eV": -6.3, "upper_mark_eV": -0.4}, "Co 3d": {"electrons_per_atom": 7.9, "centre_eV": -2.62, "lower_mark_eV": -4.5, "upper_mark_eV": -1.0}, "Zn 3d": {"electrons_per_atom": 10.0, "centre_eV": -7.54, "lower_mark_eV": -8.0, "upper_mark_eV": -7.0}}, "states_at_the_fermi_level_per_eV_per_atom": 0.42, "mean_states_per_eV_per_atom_in_ranges_from_the_fermi_level": {"−1.5 to 0 eV": 0.65, "−0.3 to 0 eV": 0.41, "0 to 0.3 eV": 0.53, "0 to 1.5 eV": 0.73}, "shares_at_the_fermi_level_percent": {"Co 3d": 47, "Hf 5d": 17, "Zn 3d": 1, "the rest": 34}, "states_at_the_fermi_level_per_eV_per_atom_of_its_element": {"Hf 5d": 0.95, "Co 3d": 0.43, "Zn 3d": 0.009}}, "ground_state": {"method": "r²SCAN", "program": "our DFT code", "energy_above_hull_meV_per_atom": 26, "magnetic_order": "ferromagnetic"}, "notes_on_the_results": {"notes": ["Within 1.5 eV of the Fermi level the density of states, per eV and atom and averaged over about 0.1 eV, is highest (1.10) at +1.10 eV. Within 1.5 eV of the Fermi level it is lowest (0.41) at −0.25 eV."]}, "run_times": {"this_property": ["Our DFT code, r²SCAN single point with density of states (13 atoms, 9×9×9 k-mesh, 16×16×16 k-mesh for the density of states, spin-polarised): 5.4 min on 16 vCPUs (Intel Xeon)."]}}